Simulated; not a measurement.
{"formula": "BPO4", "space_group": "I-4", "property": "dielectric response", "method": {"name": "r²SCAN perturbation theory, at 0 K", "program": "dft", "known_error": "In our tests against measurements, in r²SCAN, electronic permittivities of main-group and closed-shell compounds were typically 4% too high (65 crystals), and static ones under 20 were 4% off (85, mostly measured at room temperature)."}, "notes": ["The indices and the reflectance, at normal incidence, hold well below the gap and above the vibrations, and the polarisability is by Clausius and Mossotti's relation. A single permittivity is a mean over directions, and the single index and the reflectance follow from the mean electronic permittivity. The principal indices are listed lowest first, and the birefringence is their spread.", "Tensors have x along a and y in the plane of a and b, and a Born tensor is that of the atom at its site's listed position, with a row for each direction of the field.", "The listed frequencies are harmonic, at Γ and transverse, with each degenerate set given once. Stability away from Γ wasn't calculated.", "The static permittivity is for a cell that keeps its shape, so it leaves out any part from a piezoelectric strain.", "The remaining notes are on the crystal's structure and ground state.", "The gap in r²SCAN is typically 20 to 30% too narrow, by our tests."], "values": {"static_permittivity": 4.77, "electronic_permittivity": 2.53, "ionic_permittivity": 2.24, "refractive_index": 1.59, "principal_refractive_indices": [1.588, 1.588, 1.595], "birefringence": 0.006, "reflectance_below_the_gap": 0.052, "electronic_polarisability_Å3_per_formula_unit": 5.08, "static_permittivity_tensor": [[4.61, 0, 0], [0, 4.61, 0], [0, 0, 5.09]], "electronic_permittivity_tensor": [[2.52, 0, 0], [0, 2.52, 0], [0, 0, 2.54]], "born_charges_e": [{"site": "B", "mean": 2.78, "tensor": [[2.74, -0.52, 0], [0.52, 2.74, 0], [0, 0, 2.87]]}, {"site": "P", "mean": 3.76, "tensor": [[3.74, 0.49, 0], [-0.49, 3.74, 0], [0, 0, 3.8]]}, {"site": "O", "mean": -1.64, "tensor": [[-1.09, 0.02, 0.01], [0, -2.15, -0.92], [0.01, -0.9, -1.67]]}], "infrared_active_frequencies_cm-1": [239, 538, 601, 617, 913, 926, 1052, 1074], "permittivity_that_each_adds": [0.08, 0.36, 0.04, 0.43, 0.2, 0.47, 0.24, 0.41], "other_optical_frequencies_cm-1": [458, 483, 1128], "highest_polar_longitudinal_frequency_cm-1": 1273}, "measured": ["The measured refractive index is 1.612, for light of 400 nm polarised along c (quoted by Kang et al., Physica Status Solidi (RRL) – Rapid Research Letters, 2018).", "The measured refractive index is 1.606, for light of 400 nm polarised in the basal plane (quoted by Kang et al., Physica Status Solidi (RRL) – Rapid Research Letters, 2018).", "An index that is measured with visible or near-infrared light lies above its long-wavelength limit, and the more so the nearer the light is to the gap.", "Measured: electronic permittivity 2.7 (tetragonal I-4, single crystal, in the basal plane, 300 K, FTIR reflectivity).", "Measured: refractive index 1.597 (high-cristobalite type, at 589 nm, mean index).", "Measured: size of the birefringence 0.0052 (at 1014 nm).", "Measured: size of the birefringence 0.0056 (at 589 nm)."], "structure": {"cell": {"a": 4.351, "c": 6.66}, "sites": [["B", "2a", 0, 0, 0], ["P", "2c", 0, 0.5, 0.25], ["O", "8g", 0.1387, 0.2414, 0.1231]], "relaxed_in": "r²SCAN", "starting_structure": "a measured one from the Crystallography Open Database"}, "ground_state": {"method": "r²SCAN", "program": "dft", "energy_above_hull_meV_per_atom": 0, "magnetic_order": "none"}, "notes_on_the_results": {"notes": ["Of the 2.24 that the ions add to the mean permittivity, 0.47 comes from the vibration at 926 cm⁻¹ (kinetic energy 75% B and 17% O), 0.43 from that at 617 cm⁻¹ (56% O, 30% P and 14% B) and 0.41 from that at 1074 cm⁻¹ (68% O and 32% P). The lowest vibration that adds 0.1 or more is at 538 cm⁻¹ (68% O and 28% P), and adds 0.36. The polar vibrations' mean frequency, weighted by what each adds and taken over inverse squares, is 747 cm⁻¹. That leaves out those under 538 cm⁻¹, which together add only 0.08.", "The lowest optical vibration's kinetic energy is 98% O, and the highest one's 100% O."]}, "run_times": {"this_property": ["r²SCAN DFPT Γ-point phonons, permittivity and Born charges with their ground state (6 atoms, 144 k-points, further k-points of its own for the field's response): 12 s on 4 vCPUs (AMD EPYC)."]}}